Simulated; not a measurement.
{"formula": "LiAlVF6", "space_group": "P-31c", "property": "orbital make-up of the electronic states", "method": {"name": "r²SCAN+U (U = 1 eV on V), with Löwdin's projections of the states", "program": "our DFT code", "known_error": "In our tests on eleven compounds of Cr to Ni, VASP's U, which acts on other orbitals than our DFT code's, gave the d states 1 to 9 points more of the valence edge, in one made the lowest empty state another band's, and moved the d states' centre up by up to 0.4 eV and the anion's p down by up to 0.6 in the five where those were compared, while another choice of orbitals often changes a share by 10 to 60% of itself."}, "notes": ["Our DFT code projects the states on free atoms' orbitals, made orthogonal by Löwdin's method, and our own script averages over energy, so counts and shares are approximate.", "A shell's centre is the mean energy of the middle 80% of its filled states, over all its element's atoms, and its marks are the means around their 10% and 90% points. Its count includes its share of the bonds, so a formally empty shell has one too.", "What a shell has below the lowest energy that is counted, as in the 2s bands of N, O and F, is left out, so its count can be short.", "Energies are from the valence-band top, and states are counted down to −12 eV. A shell may have gaps between its marks, so its centre is a mean and needn't be a level. Weight in a distant band can pull a mark far out, and the centre too.", "The U lowers the filled states of the shell that it acts on and raises the empty ones, so these figures depend on its size.", "The shares of the highest filled and the lowest empty state are means over any states that are degenerate with them. Those within 0.3 eV can differ, since a flatter band nearby can outweigh that state.", "The remaining notes are on the crystal's structure and ground state.", "In our tests on five chlorides and bromides, the gap in r²SCAN with a U was up to 1.5 eV too narrow. We have tested no fluoride, whose gap may be several eV too narrow.", "r²SCAN+U can choose the wrong magnetic order, or give one to a crystal that really has none."], "caution": "Some of these results are doubtful; see the notes after them.", "structure": {"cell": {"a": 5.098, "c": 8.643}, "sites": [["Li", "2b", 0, 0, 0], ["Al", "2c", "1/3", "2/3", 0.25], ["V", "2d", "2/3", "1/3", 0.25], ["F", "12i", 0.0398, 0.3679, 0.1335]], "relaxed_in": "r²SCAN+U (U = 1 eV on V)", "starting_structure": "a calculated one from the Alexandria database"}, "values": {"filled_shells": {"Al 3p": {"electrons_per_atom": 0.5, "centre_eV": -7.75, "lower_mark_eV": -8.1, "upper_mark_eV": -6.9}, "V 3d": {"electrons_per_atom": 3.4, "centre_eV": -0.68, "lower_mark_eV": -6.6, "upper_mark_eV": 0.0}, "F 2p": {"electrons_per_atom": 5.7, "centre_eV": -6.43, "lower_mark_eV": -8.1, "upper_mark_eV": -5.1}}, "shares_within_0.3_eV_of_the_valence_band_top_percent": {"V 3d": 92, "F 2p": 7, "the rest": 1}, "shares_within_0.3_eV_of_the_conduction_band_bottom_percent": {"V 3d": 11, "F 2p": 3, "Al 3p": 1, "the rest": 85}, "shares_of_the_highest_filled_state_percent": {"V 3d": 93, "F 2p": 7, "the rest": 1}, "shares_of_the_lowest_empty_state_percent": {"V 3d": 4, "F 2p": 1, "the rest": 96}}, "ground_state": {"method": "r²SCAN+U", "program": "our DFT code", "energy_above_hull_meV_per_atom": 61, "magnetic_order": "antiferromagnetic", "kind_of_order_is_decided_in_this_method": false}, "notes_on_the_results": {"notes": ["The rest of the states lies in shells that aren't named, such as most elements' outer s, or in no orbital, as between the atoms. At the conduction-band bottom it is so large that the named shells are a poor description. Most metals' empty p shells aren't projected on, so their neighbours' counts and shares take in part of that weight.", "The remaining notes are on the crystal's structure and ground state.", "The crystal lies 61 meV per atom above another structure of this formula, one built by analogy with a form of LiMnAlF₆, in space group P-31c too but with its atoms arranged differently.", "The magnetic order is undecided, since the lowest states are too close to rank with confidence.", "The gap depends on the order: in r²SCAN+U and on the same k-points, another state, with a net moment of 3.0 μB per formula unit, has a gap that is 0.15 eV narrower."]}, "run_times": {"this_property": ["Our DFT code, r²SCAN+U single point with density of states (18 atoms, 108 k-points, 1,183-point k-mesh for the density of states, spin-polarised): 48 s on 16 vCPUs (Intel Xeon)."]}}